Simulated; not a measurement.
{"formula": "LiGe", "space_group": "I4_1/amd", "property": "surface energy and work function", "of": {"face": "(1 0 3)", "termination": "Li2Ge, with Ge at 0.81 Å and LiGe at 0.93 Å beneath it as cut"}, "method": {"name": "r²SCAN on a slab", "program": "dft", "known_error": "In our r²SCAN tests, work functions were 0.2 eV too low on average and up to 0.7 (37 faces of 16 crystals), and five elements' mean surface energies within 21% of measurement; compounds' are untested."}, "notes": ["The surface stress is rough: in our test on one face of a metal, it went from 0.8 to 1.9 N/m with the mesh and the thickness.", "The slab is bare and stoichiometric. A learned potential (PET-OMat) chose its cut and starting positions, from which r²SCAN relaxed it. A reconstruction may have been missed, and no other thickness was tried.", "The remaining notes are on the crystal's structure and ground state.", "A real form can lie above another if it is made at high pressure or temperature. DFT can also misrank two forms, as r²SCAN puts rutile above anatase, and hcp Co above bcc."], "caution": "The crystal's structure or ground state is in some doubt; see the notes after the results.", "values": {"surface_energy_J_per_m2": 0.68, "work_function_eV": 3.37, "tensile_surface_stress_averaged_over_directions_N_per_m": 0.3, "outer_atoms_move_out_from_slab_middle_A": {"Li": -0.2, "Ge": 0.0}}, "structure": {"origin_choice": 2, "cell": {"a": 4.029, "c": 23.198}, "sites": [["Li", "4a", 0, 0.75, 0.125], ["Li", "8e", 0, 0.25, 0.0373], ["Ge", "4b", 0, 0.25, 0.375], ["Ge", "8e", 0, 0.25, 0.2009]], "relaxed_in": "r²SCAN", "starting_structure": "a calculated one from the Materials Project", "slab": {"atoms": 36, "thickness_A": 10.7, "surface_cell": {"a": 4.03, "b": 13.23, "gamma": 98.8}}}, "ground_state": {"method": "r²SCAN", "program": "dft", "energy_above_hull_meV_per_atom": 34, "magnetic_order": "none"}, "notes_on_the_results": {"notes": ["The cut breaks 41.7 Li–Ge (2.68 to 2.86 Å), 9.5 Li–Li (2.66 to 2.86 Å) and 5.7 Ge–Ge (2.68 to 3.04 Å) bonds per nm², for the two new faces together.", "The remaining notes are on the crystal's structure and ground state.", "The crystal lies 34 meV per atom above another structure of this formula, a measured one (COD 4030886) in space group I4_1/a."]}, "run_times": {"this_property": ["The learned potential PET-OMat, first guess at the structure, which DFT may not use (12 atoms): 8 s on 4 vCPUs (AMD EPYC).", "The learned potential PET-OMat, screening and relaxations of candidate slabs, 3 runs (at most 112 atoms): from 54 s (1 face) to 6.3 min (14 faces) on 16 vCPUs, summing to 8.2 min.", "r²SCAN relaxation in a fixed cell, 4 runs (cell with vacuum): from 5 s (12 atoms, 81 k-points, 4 steps) to 55 s (36 atoms, 36 k-points, 12 steps) on 16 vCPUs (AMD EPYC), summing to 2.2 min.", "r²SCAN single point (12 atoms, 196 k-points, cell with vacuum): 28 s on 4 vCPUs (Intel Xeon).", "r²SCAN single point, 6 runs: from 17 s (12 atoms, 1,330 k-points) to 88 s (36 atoms, 70 k-points, cell with vacuum) on 16 vCPUs, summing to 4.8 min.", "Together these used 4.1 vCPU-hours.", "These runs were for 4 cuts of its faces together."]}}